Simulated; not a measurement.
{"formula": "Cs4RbCl5", "space_group": "Immm", "property": "orbital make-up of the electronic states", "method": {"name": "r²SCAN+rVV10, with Löwdin's projections of the states", "program": "our DFT code", "known_error": "In our tests on 61 crystals, our DFT code and VASP agreed within 0.05 eV on a centre and 1 point on a share nine times in ten, but another choice of orbitals often changes a share by 10 to 60% of itself, and typically moves a centre by 0.1 eV, or by 0.3 for an early metal's d and 0.7 for a metal's p."}, "notes": ["Our DFT code projects the states on free atoms' orbitals, made orthogonal by Löwdin's method, and our own script averages over energy, so counts and shares are approximate.", "A shell's centre is the mean energy of the middle 80% of its filled states, over all its element's atoms, and its marks are the means around their 10% and 90% points. Its count includes its share of the bonds, so a formally empty shell has one too.", "Energies are from the valence-band top, and states are counted down to −17 eV. A shell may have gaps between its marks, so its centre is a mean and needn't be a level. Weight in a distant band can pull a mark far out, and the centre too.", "The shares of the highest filled and the lowest empty state are means over any states that are degenerate with them. Those within 0.3 eV can differ, since a flatter band nearby can outweigh that state.", "The empty d shell of Cs isn't projected on, so the other atoms' shares take in part of that weight.", "These states are calculated without spin–orbit coupling, which would split Cs 5p and Rb 4p.", "The remaining notes are on the crystal's structure and ground state.", "The gap of a halide in r²SCAN+rVV10 is typically 25 to 35% too narrow, by our tests."], "caution": "Some of these results are doubtful; see the notes after them.", "structure": {"cell": {"a": 4.826, "b": 6.858, "c": 24.282}, "sites": [["Cs", "4i", 0, 0, 0.1962], ["Cs", "4i", 0, 0, 0.4002], ["Rb", "2a", 0, 0, 0], ["Cl", "2d", 0.5, 0, 0.5], ["Cl", "4j", 0.5, 0, 0.0928], ["Cl", "4j", 0.5, 0, 0.2977]], "relaxed_in": "r²SCAN+rVV10", "starting_structure": "a calculated one from the Alexandria database"}, "values": {"filled_shells": {"Cs 5p": {"electrons_per_atom": 6.0, "centre_eV": -5.8, "lower_mark_eV": -6.0, "upper_mark_eV": -5.7}, "Rb 4p": {"electrons_per_atom": 6.0, "centre_eV": -8.35, "lower_mark_eV": -8.4, "upper_mark_eV": -8.3}, "Cl 3p": {"electrons_per_atom": 5.8, "centre_eV": -0.29, "lower_mark_eV": -0.6, "upper_mark_eV": -0.1}}, "shares_within_0.3_eV_of_the_valence_band_top_percent": {"Cl 3p": 96, "the rest": 4}, "shares_within_0.3_eV_of_the_conduction_band_bottom_percent": {"Cl 3p": 1, "the rest": 99}, "shares_of_the_highest_filled_state_percent": {"Cl 3p": 94, "the rest": 6}, "shares_of_the_lowest_empty_state_percent": {"the rest": 100}}, "ground_state": {"method": "r²SCAN+rVV10", "program": "our DFT code", "energy_above_hull_meV_per_atom": 36, "magnetic_order": "none"}, "notes_on_the_results": {"notes": ["The highest energy at which Cs 5p holds most of the states is −5.62 eV, and the next band begins 4.80 eV above that. The highest energy at which Rb 4p holds most of the states is −8.27 eV, and the next band begins 2.10 eV above that.", "The rest of the states lies in shells that aren't named, such as most elements' outer s, or in no orbital, as between the atoms. At the conduction-band bottom it is so large that the named shells are a poor description. Most metals' empty p shells aren't projected on, so their neighbours' counts and shares take in part of that weight."]}, "run_times": {"this_property": ["Our DFT code, r²SCAN+rVV10 single point with density of states (10 atoms, 6×6×6 k-mesh, 12×12×12 k-mesh for the density of states): 38 s on 16 vCPUs (AMD EPYC)."]}}